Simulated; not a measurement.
{"formula": "Ge3N4", "space_group": "I-43d", "property": "dielectric response", "method": {"name": "r²SCAN perturbation theory, at 0 K", "program": "dft", "known_error": "In our tests against measurements, in r²SCAN, electronic permittivities of main-group and closed-shell compounds were typically 4% too high (65 crystals), and static ones under 20 were 4% off (85, mostly measured at room temperature)."}, "notes": ["The indices and the reflectance, at normal incidence, hold well below the gap and above the vibrations, and the polarisability is by Clausius and Mossotti's relation.", "Tensors have x along a and y in the plane of a and b, and a Born tensor is that of the atom at its site's listed position, with a row for each direction of the field.", "The listed frequencies are harmonic, at Γ and transverse, with each degenerate set given once. Stability away from Γ wasn't calculated.", "The static permittivity is for a cell that keeps its shape, so it leaves out any part from a piezoelectric strain.", "The remaining notes are on the crystal's structure and ground state.", "A real form can lie above another if it is made at high pressure or temperature. DFT can also misrank two forms, as r²SCAN puts rutile above anatase, and hcp Co above bcc.", "The gap in r²SCAN is typically 20 to 30% too narrow, by our tests."], "caution": "The crystal's structure or ground state is in some doubt; see the notes after the results.", "values": {"static_permittivity": 11.1, "electronic_permittivity": 5.31, "ionic_permittivity": 5.81, "refractive_index": 2.3, "principal_refractive_indices": [2.304, 2.304, 2.304], "birefringence": 0.0, "reflectance_below_the_gap": 0.156, "electronic_polarisability_Å3_per_formula_unit": 11.1, "static_permittivity_tensor": [[11.1, 0, 0], [0, 11.1, 0], [0, 0, 11.1]], "electronic_permittivity_tensor": [[5.31, 0, 0], [0, 5.31, 0], [0, 0, 5.31]], "born_charges_e": [{"site": "Ge", "mean": 3.46, "tensor": [[3.57, 0, 0], [0, 3.4, 0.07], [0, -0.07, 3.4]]}, {"site": "N", "mean": -2.59, "tensor": [[-2.59, 0.43, 0.48], [0.48, -2.59, 0.43], [0.43, 0.48, -2.59]]}], "infrared_active_frequencies_cm-1": [153, 249, 400, 710, 771], "permittivity_that_each_adds": [0.07, 2.95, 0.04, 2.72, 0.04], "other_optical_frequencies_cm-1": [197, 212, 234, 328, 339, 453, 477, 732, 775, 832, 857], "highest_polar_longitudinal_frequency_cm-1": 884}, "measured": ["Measured on Ge3N4 (Fd-3m): highest zone-centre phonon 854 cm⁻¹ (polycrystal, Raman).", "Measured on Ge3N4 (Fd-3m): highest zone-centre phonon 856 cm⁻¹ (powder, Raman spectroscopy).", "Measured on Ge3N4 (Fd-3m): refractive index 2.4 (Brillouin scattering combined with laser ultrasonics).", "Measured on Ge3N4 (phase not stated): static permittivity 6.5 (film).", "Measured on Ge3N4 (amorphous): static permittivity 8 (CVD film)."], "structure": {"cell": {"a": 6.806}, "sites": [["Ge", "12a", 0.375, 0, 0.25], ["N", "16c", 0.2227, 0.2227, 0.2227]], "relaxed_in": "r²SCAN", "starting_structure": "a calculated one from the Alexandria database"}, "ground_state": {"method": "r²SCAN", "program": "dft", "energy_above_hull_meV_per_atom": 58, "magnetic_order": "none"}, "notes_on_the_results": {"notes": ["Of the 5.81 that the ions add to the mean permittivity, 2.95 comes from the vibration at 249 cm⁻¹ (kinetic energy 90% N) and 2.72 from that at 710 cm⁻¹ (86% N and 14% Ge). The polar vibrations' mean frequency, weighted by what each adds and taken over inverse squares, is 328 cm⁻¹. That leaves out those under 249 cm⁻¹, which together add only 0.07.", "The lowest optical vibration's kinetic energy is 90% Ge, and the highest one's 100% N.", "The remaining notes are on the crystal's structure and ground state.", "The crystal lies 58 meV per atom above another structure of this formula, one from the Materials Project in space group P31c."]}, "run_times": {"this_property": ["r²SCAN DFPT Γ-point phonons, permittivity and Born charges with their ground state (14 atoms, 5×5×5 k-mesh, further k-points of its own for the field's response): 24 s on 16 vCPUs (AMD EPYC)."]}}